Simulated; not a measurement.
{"formula": "Sr2Mn2Si2C", "space_group": "C2/m", "property": "magnetic ground state among collinear orders", "method": {"name": "r²SCAN", "program": "dft", "known_error": "On metals of V to Ni other than oxides and halides in our tests, it told rightly whether a magnet has a net moment or is an antiferromagnet in 82 of 96, made strong magnets' net moments 14% too large on average, and gave moments to 13 of 22 that have no magnetic order. Its competing phases and elements may have used any of our builds. Put on one zero, their energies agreed within 0.13 meV per atom in nine of ten, but about one magnetic run in fifty ended in another state."}, "notes": ["The moments are spins alone, and a site's is that within a sphere whose radius is about 0.4 of its atom's shortest bond.", "Plain r²SCAN's moments in the antiferromagnetic metals that we tested were about right where the measured ones are large, but 1 to 2 μB too high where those are about 2 μB or less. Plain r²SCAN also gives moments, small or large, to many metals that have no magnetic order."], "caution": "Some of these results are doubtful; see the notes after them.", "values": {"magnetic_order": "antiferromagnetic", "kind_of_order_is_decided_in_this_method": true, "net_moment_μB_per_formula_unit": 0.0, "site_moments_μB": {"Mn": [2.65, -2.65], "C": [0.39, -0.39]}, "list_of_orders_from_another_structure_or_filling": [{"order": "the ground state's order (spins opposed in all of the Mn–Mn pairs at 3.09 Å, none at 3.74 Å and all at 5.44 Å)", "energy_meV_per_magnetic_atom": -152}, {"order": "spins opposed in all of the Mn–Mn pairs at 3.09 Å, none at 3.74 Å and none at 5.44 Å", "energy_meV_per_magnetic_atom": -102}, {"order": "parallel spins", "energy_meV_per_magnetic_atom": 0}, {"order": "spins opposed in none of the Mn–Mn pairs at 3.09 Å, none at 3.74 Å and all at 5.44 Å", "energy_meV_per_magnetic_atom": 58}]}, "structure": {"cell": {"a": 11.315, "b": 4.257, "c": 7.435, "beta": 131.25}, "sites": [["Sr", "4i", 0.43, 0, 0.6943], ["Mn", "4i", 0.1956, 0, 0.0821], ["Si", "4i", 0.1494, 0, 0.7094], ["C", "2a", 0, 0, 0]], "relaxed_in": "r²SCAN", "starting_structure": "a calculated one from the Alexandria database"}, "ground_state": {"method": "r²SCAN", "program": "dft", "energy_above_hull_meV_per_atom": 98}, "notes_on_the_results": {"notes": ["By their coarse meshes of k-points, the list's energies can be several meV off.", "The runs in the list of orders had another structure, spin state or filling of the orbitals than the ground state, so their energies don't measure the coupling of its spins.", "Spins are opposed in all of the Mn–Mn pairs at 3.09 Å and in none at 3.74 Å.", "This is the lowest state found from 26 collinear starts. The list's distances and energies, per Mn, are from rougher runs with fewer k-points, on one structure close to the final one. With the two compared states relaxed and with the full k-points, this state lies 93 meV per Mn below parallel spins. The list leaves out further states, from +139 up.", "Parallel spins gain 52 meV per Mn when they are relaxed from the opposed order's symmetrised structure and larger moments. That shifts atoms by up to 0.09 Å, and the gain includes any tilts or other moves that come with it. The comparison of the orders is with that state."]}}